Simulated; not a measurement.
{"formula": "LaAg2SnGe", "space_group": "I4mm", "property": "orbital make-up of the electronic states", "method": {"name": "r²SCAN, with Löwdin's projections of the states", "program": "our DFT code", "known_error": "In our tests on 61 crystals, our DFT code and VASP agreed within 0.05 eV on a centre and 1 point on a share nine times in ten, but another choice of orbitals often changes a share by 10 to 60% of itself, and typically moves a centre by 0.1 eV, or by 0.3 for an early metal's d and 0.7 for a metal's p."}, "notes": ["Our DFT code projects the states on free atoms' orbitals, made orthogonal by Löwdin's method, and our own script averages over energy, so counts and shares are approximate.", "A shell's centre is the mean energy of the middle 80% of its filled states, over all its element's atoms, and its marks are the means around their 10% and 90% points. Its count includes its share of the bonds, so a formally empty shell has one too.", "Energies are from the Fermi level, and states are counted down to −12 eV, or −17 for La 5d, Sn 5s, Sn 5p, Ge 4s and Ge 4p. A shell may have gaps between its marks, so its centre is a mean and needn't be a level. Weight in a distant band can pull a mark far out, and the centre too.", "Densities of states are of both spins, and are converged to about 5%, except beside narrow peaks and in dips. Those at the Fermi level are averaged over about 0.1 eV, so beside a steep edge they take in its tail.", "The rest of the states lies in shells that aren't named, such as most elements' outer s, or in no orbital, as between the atoms. Most metals' empty p shells aren't projected on, so their neighbours' counts and shares take in part of that weight.", "The d shell of La is wide enough to take in part of the neighbours' states, so its weight in the filled states and at the Fermi level can be too high.", "The f shell of La is empty in the free atom, so its count is mixed in from other states, and its weight in the filled states and at the Fermi level depends much on the projection.", "These states are calculated without spin–orbit coupling, which would split Sn 5p."], "values": {"filled_shells": {"La 5d": {"electrons_per_atom": 2.1, "centre_eV": -2.33, "lower_mark_eV": -7.3, "upper_mark_eV": -0.4}, "La 4f": {"electrons_per_atom": 0.2, "centre_eV": -1.57, "lower_mark_eV": -5.4, "upper_mark_eV": -0.2}, "Ag 4d": {"electrons_per_atom": 9.8, "centre_eV": -5.26, "lower_mark_eV": -6.0, "upper_mark_eV": -4.2}, "Sn 5s": {"electrons_per_atom": 1.4, "centre_eV": -7.82, "lower_mark_eV": -9.9, "upper_mark_eV": -2.8}, "Sn 5p": {"electrons_per_atom": 3.0, "centre_eV": -2.81, "lower_mark_eV": -6.3, "upper_mark_eV": -0.7}, "Ge 4s": {"electrons_per_atom": 1.5, "centre_eV": -8.9, "lower_mark_eV": -10.1, "upper_mark_eV": -3.2}, "Ge 4p": {"electrons_per_atom": 3.1, "centre_eV": -2.98, "lower_mark_eV": -6.2, "upper_mark_eV": -0.9}}, "states_at_the_fermi_level_per_eV_per_atom": 0.24, "mean_states_per_eV_per_atom_in_ranges_from_the_fermi_level": {"−1.5 to 0 eV": 0.44, "−0.3 to 0 eV": 0.29, "0 to 0.3 eV": 0.22, "0 to 1.5 eV": 0.42}, "shares_at_the_fermi_level_percent": {"La 5d": 35, "Sn 5p": 23, "Ge 4p": 17, "Ag 4d": 7, "La 4f": 7, "Sn 5s": 2, "Ge 4s": 2, "the rest": 7}, "states_at_the_fermi_level_per_eV_per_atom_of_its_element": {"La 5d": 0.43, "La 4f": 0.08, "Ag 4d": 0.044, "Sn 5s": 0.02, "Sn 5p": 0.28, "Ge 4s": 0.018, "Ge 4p": 0.21}}, "structure": {"cell": {"a": 4.464, "c": 11.438}, "sites": [["La", "2a", 0, 0, 0], ["Ag", "4b", 0, 0.5, 0.2339], ["Sn", "2a", 0, 0, 0.3779], ["Ge", "2a", 0, 0, 0.608]], "relaxed_in": "r²SCAN", "starting_structure": "a calculated one from the Open Quantum Materials Database"}, "ground_state": {"method": "r²SCAN", "program": "our DFT code", "energy_above_hull_meV_per_atom": 11, "magnetic_order": "none"}, "notes_on_the_results": {"notes": ["Within 1.5 eV of the Fermi level the density of states, per eV and atom and averaged over about 0.1 eV, is highest (0.85) at −1.40 eV. It stays above half of that from −2.12 to −0.93 eV, which reaches beyond those 1.5 eV. Within 1.5 eV of the Fermi level it is lowest (0.19) at +0.35 eV."]}, "run_times": {"this_property": ["Our DFT code, r²SCAN single point with density of states (5 atoms, 9×9×9 k-mesh, 16×16×16 k-mesh for the density of states): 76 s on 4 vCPUs (AMD EPYC)."]}}